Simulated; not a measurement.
{"title": "Li dissolved in HfN", "series": ["Guests in HfN, between the sites", "Guests in HfN, on the Hf site", "Li in conducting nitrides, between the sites", "Li in conducting nitrides, on a metal's site"], "method": "Plane-wave PAW DFT in our DFT code, in a neutral periodic cell of the ideal crystal, of fixed size, at 0 K, with no zero-point energy or spin–orbit coupling. The learned potential PET-OMat-S 1.0 proposed starting structures, and gives none of the values. r²SCAN relaxed them with quicker settings: a 2×2×2 k-mesh, a smearing of 0.2 eV, coarser grids, larger cores for a host's late metals, and plane waves that fade out around 390 eV. r²SCAN's energies are single points at those structures, on a 6×6×6 mesh (interpolated from a coarser one) with that cutoff at 510 eV and a search for lower electronic and magnetic states, and are extrapolated from a smearing of 0.1 eV to none. PBEsol, RPBE and optB86b-vdW gave single points on the coarse mesh, with spin only where r²SCAN has moments and with those structures stretched to each one's own lattice, and take r²SCAN's correction for the mesh.", "definitions": "A solution energy is that of putting one guest atom in the crystal, and is positive where that costs energy. The guest comes from body-centred cubic Li. A removed host atom goes to a reservoir at either of two limits. Each is where the host meets that pure element (hexagonal close-packed Hf; N₂ gas) or, if that comes first, where the other element's vacancies cost nothing. Each method has its own limits, which are named as in r²SCAN. These are outer bounds, which ignore antisites, the host's other compounds and any that the guest would form. A relaxation volume is by how much the defect would swell a free crystal, from the cell's pressure. The strain energy is roughly what that swelling would take off the solution energy, and hasn't been taken off. A route's highest saddle includes the making of any vacancy, and so is its activation energy in equilibrium, along its easiest direction. Routes and sites that aren't listed aren't compared, and may be lower.", "known_errors": "These solution energies haven't been checked against measurements. Interstitials' barriers in compounds haven't been checked against measurements. In compounds, activation energies were on average 51% off the measured ones, and 9 of 10 were too high. That misses our mark for the values. In tests, a final mesh 1.6 times as dense moved 9 solution energies by 0.03 eV on average (0.9% of their size, and 0.06 eV at most). Cells of twice the size moved 15 solution energies by 0.05 eV on average (1.4% of their size, and 0.19 eV at most). VASP in our DFT code's place moved 9 solution energies by 0.01 eV on average (0.3% of their size, and 0.03 eV at most).", "host": {"name": "HfN", "structure": "rock salt", "space_group": "Fm-3m (225)", "r²SCAN lattice constants, Å": [4.526, 4.526, 4.526], "r²SCAN bulk modulus, GPa": 282, "supercell": "128 sites, at least 12.8 Å from their images", "formation energy, eV per atom": {"r²SCAN": -1.88, "PBEsol": -1.88, "RPBE": -1.46, "optB86b-vdW": -1.88}, "r²SCAN mean Bader charges, e": {"Hf": 2.02, "N": -2.02}, "r²SCAN chemical potentials, in eV from the pure elements'": {"Hf-rich (where N vacancies cost nothing)": {"Hf": -0.43, "N": -3.33}, "N-rich (where Hf vacancies cost nothing)": {"Hf": -1.31, "N": -2.44}}}, "sites": {"on the Hf site": {"solution energy, eV": {"against pure Hf": {"r²SCAN": 0.05, "PBEsol": 0.71, "RPBE": 0.04, "optB86b-vdW": 0.48}, "Hf-rich (where N vacancies cost nothing)": {"r²SCAN": -0.38, "PBEsol": 0.36, "RPBE": -0.33, "optB86b-vdW": 0.16}, "N-rich (where Hf vacancies cost nothing)": {"r²SCAN": -1.26, "PBEsol": -1.54, "RPBE": -1.09, "optB86b-vdW": -1.5}}, "agreement": "r²SCAN, PBEsol, RPBE and optB86b-vdW put its value against pure Hf from 0.04 to 0.71 eV, a spread of 1340% of r²SCAN's value.", "in r²SCAN": {"guest's nearest atoms' distances, Å": {"N": [2.28, 2.28, 2.28, 2.28, 2.28, 2.28]}, "guest's Bader charge, e": 0.89, "guest's Bader volume, Å³": 3.0, "guest's moment, μB": 0.0, "relaxation volume, Å³": -3.0, "those distances in the perfect crystal, Å": {"N": [2.26, 2.26, 2.26, 2.26, 2.26, 2.26]}, "guest's distance from the site, Å": 0.0, "largest move of a host atom, Å": 0.05, "strain energy of the fixed cell, eV": 0.01, "atoms around the guest (x y z from it, Å)": "N 0.00 -2.28 0.00; N 0.00 0.00 -2.28; N 0.00 2.28 0.00; N 2.28 0.00 0.00; N -2.28 0.00 0.00; N 0.00 0.00 2.28; Hf 0.00 2.23 -2.23; Hf 2.23 0.00 -2.23; Hf 2.23 -2.23 0.00; Hf -2.23 2.23 0.00; Hf 0.00 -2.23 2.23; Hf -2.23 0.00 2.23; Hf 0.00 -2.23 -2.23; Hf 2.23 2.23 0.00; Hf -2.23 0.00 -2.23; Hf -2.23 -2.23 0.00; Hf 0.00 2.23 2.23; Hf 2.23 0.00 2.23"}}, "added, as an interstitial": {"solution energy, eV": {"r²SCAN": 4.66, "PBEsol": 4.59, "RPBE": 4.6, "optB86b-vdW": 4.54}, "agreement": "r²SCAN, PBEsol, RPBE and optB86b-vdW put it from 4.54 to 4.66 eV, a spread of 3% of r²SCAN's value.", "in r²SCAN": {"form": "The guest lies off the sites, 1.96 Å from the nearest.", "guest's nearest atoms' distances, Å": {"N": [1.89, 1.89, 1.89, 1.9], "Hf": [2.21, 2.21, 2.21, 2.21]}, "guest's Bader charge, e": 0.79, "guest's Bader volume, Å³": 2.0, "guest's moment, μB": 0.0, "relaxation volume, Å³": 7.7, "atoms around the guest (x y z from it, Å)": "N 1.09 1.09 -1.10; N 1.09 -1.10 1.09; N -1.10 1.09 1.09; N -1.10 -1.09 -1.09; Hf 1.27 -1.28 -1.28; Hf -1.28 1.27 -1.28; Hf -1.28 -1.28 1.27; Hf 1.28 1.28 1.28", "strain energy of the fixed cell, eV": 0.03}}}, "compared": {"Hf-rich (where N vacancies cost nothing)": {"lowest of these sites": {"r²SCAN": "Hf site", "PBEsol": "Hf site", "RPBE": "Hf site", "optB86b-vdW": "Hf site"}, "each route's highest saddle over the guest on its lowest site, eV": {"as an interstitial": {"r²SCAN": 6.58, "PBEsol": 5.82, "RPBE": 6.37, "optB86b-vdW": 5.94}, "by Hf vacancies": {"r²SCAN": 4.58, "PBEsol": 5.65, "RPBE": 4.17, "optB86b-vdW": 5.33}}, "lowest of these routes": {"r²SCAN": "by Hf vacancies", "PBEsol": "by Hf vacancies", "RPBE": "by Hf vacancies", "optB86b-vdW": "by Hf vacancies"}}, "N-rich (where Hf vacancies cost nothing)": {"lowest of these sites": {"r²SCAN": "Hf site", "PBEsol": "Hf site", "RPBE": "Hf site", "optB86b-vdW": "Hf site"}, "each route's highest saddle over the guest on its lowest site, eV": {"as an interstitial": {"r²SCAN": 7.46, "PBEsol": 7.72, "RPBE": 7.14, "optB86b-vdW": 7.6}, "by Hf vacancies": {"r²SCAN": 3.7, "PBEsol": 3.76, "RPBE": 3.4, "optB86b-vdW": 3.67}}, "lowest of these routes": {"r²SCAN": "by Hf vacancies", "PBEsol": "by Hf vacancies", "RPBE": "by Hf vacancies", "optB86b-vdW": "by Hf vacancies"}}}, "run_times": ["r²SCAN relaxation of the perfect supercell, in our DFT code (128 atoms): 129 s on 16 vCPUs (AMD EPYC).", "r²SCAN single points at the full cutoff, on the fine mesh with a search for lower electronic states, and on the coarse mesh, in our DFT code, 3 runs (128 to 129 atoms): 49 to 69 s each on one H100.", "single points in PBEsol, RPBE, optB86b-vdW, in our DFT code, 3 runs (128 to 129 atoms): 206 to 633 s each on 8 vCPUs (AMD EPYC).", "relaxations of a reference crystal or molecule in each functional, in our DFT code, 8 runs (2 atoms): 4 to 22 s each on 8 vCPUs (AMD EPYC).", "a search for single sites' forms with the learned potential PET-OMat-S 1.0, which only proposes structures (128 atoms): 45 s on 4 vCPUs (AMD EPYC).", "r²SCAN relaxations of one site, in our DFT code (128 atoms): 388 s on 8 vCPUs (Intel Xeon).", "r²SCAN single points at the full cutoff, on the fine mesh with a search for lower electronic states, and on the coarse mesh, in our DFT code (128 atoms): 953 s on 32 vCPUs (Intel Xeon).", "a search for forms and paths with the learned potential PET-OMat-S 1.0, which only proposes structures (129 atoms): 221 s on 8 vCPUs (Intel Xeon).", "a stretch of the search for the lowest path, which is many r²SCAN relaxations and elastic bands, in our DFT code (129 atoms): 1,077 s on 16 vCPUs (AMD EPYC)."]}